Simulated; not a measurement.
{"material": "amorphous SiO₂/largely crystalline HfO₂ with an oxide layer of 75% P and 25% Pa", "family": "dipole layers between amorphous silica and largely crystalline hafnia", "design": {"dopant": "P", "codopant": "Pa", "share": 25}, "added_cations_1e14_per_cm2": {"P": 5.44, "Pa": 1.81}, "method": "Learned potentials made this structure. NEP89 quenched the two films, and PET-MAD relaxed them, and then, with every mass set to 25 u, melted the middle of the stack at 5000 K, held it at 3200 K for 4.5 ps, cooled it to 1400 K in 9 ps and then to 100 K, and relaxed it. r²SCAN at 500 eV (PAW, Γ point, dipole correction) then relaxed it for up to 12 steps, towards 0.12 eV/Å. Atoms tagged 0 stayed where the potentials put them, and those tagged 2 moved as one body. The undoped stacks' and crystalline oxides' values were calculated beforehand in the DFT code, with the same PAW files. A threshold shift is the vacuum step of a blank, which is the same stack with a layer of HfO₂, less this stack's. In trials with P alone, no chain of bonds joined the silica to the hafnia in 3 of 16 cells. The shift of such a cell is that of two separate faces with the oxide between them, and not of a bonded gate stack.", "check_against_measurements": "This method missed its check: for six elements, differences between mean shifts were 0.32 V off, where 0.25 was allowed and predicting no change gives 0.44. That supports a large change's direction, and not its size. The other quantities are unchecked. No measured shift was compared for P. No measured shift was compared for Pa.", "limits": "There is no silicon channel, gate metal or fixed charge, and the layer was put at the interface by hand. The potentials have no explicit long-range electrostatics. PET-MAD's energies favour large dipoles more than r²SCAN's do, so it probably exaggerates differences between layers. The slab's free faces can set its gap. The melt's height is fixed by an assumed volume for each oxide, which the added thickness mostly repeats.", "note": "This is one small glass. Its step scatters from glass to glass by 0.6 to 1.2 V, depending on the layer, so only the mean of many is a prediction. A state's shares are as the DFT code divides it among the atoms, and another division would give other shares.", "zero_of_the_shifts": "The blank only adds HfO₂ to HfO₂, which should shift nothing, yet its vacuum step lies 0.26 ± 0.05 V from that of the stack with no layer, for an unknown cause. So the zero of these shifts is unsure by about that much, and those from the blank were mostly more negative than the measured ones.", "threshold_shift_of_all_cells_V": {"mean": -0.594, "standard_error": 0.094, "cells": 126, "mean_from_the_stack_with_no_layer": -0.326}, "r2SCAN": {"vacuum_step_hafnia_less_silica_eV": -0.004, "slab_gap_eV": 1.457, "highest_filled_state_shares": {"Si": 0.0, "O": 0.96, "Hf": 0.04, "P": 0.0, "Pa": 0.0}, "lowest_empty_state_shares": {"Si": 0.0, "O": 0.09, "Hf": 0.0, "P": 0.0, "Pa": 0.9}, "threshold_shift_V": -2.138, "largest_force_left_eV_per_angstrom": 0.106, "dopants": {"P": {"effective_coordination_number": 3.84, "oxygen_bond_angstrom": 1.535, "share_of_its_oxygens_on_Si": 0.23, "share_of_its_oxygens_on_Hf": 0.45}, "Pa": {"effective_coordination_number": 5.28, "oxygen_bond_angstrom": 2.178, "share_of_its_oxygens_on_Si": 0.62, "share_of_its_oxygens_on_Hf": 0.31}}, "Si_O_Si_bridges": 41, "oxygens_on_one_Si": 14, "O_O_bonds": 0}, "structure_from_the_learned_potentials": {"cell_angstrom": [10.5, 10.5, 30.0], "elements": "Si Si O O O Si O Si Si O O Si O O Si O O O O O O Si O O Si Si Si Si O O O Si O O O O Si O Si O O O O O Si O O O Si O O Si O Si O O Si O O O Si O Si O O O O O Si O Si O Hf O Hf O O O O O O O O O Hf Hf Hf Hf O O O O O O O Hf Hf Hf O O O O O Hf Hf O O O O Hf O Hf O O O Hf O Hf Hf O Hf O O Hf O O O O Hf Hf Hf O Hf O O O O O Hf O Hf O O O O O O O O O O O P O O O O P O Pa O P O Pa O P P O P O O O", "tags": "1101001110111000010010110100001001100010000000110111110001011111001110111111111111212121212221121122212222212222121221221212122121211121211112221111111111111111111111111111", "positions_angstrom": [[8.828, 4.868, 13.07], [6.025, 6.468, 10.04], [6.332, 1.3, 5.065], [7.315, 4.723, 13.635], [5.314, 8.679, 8.272], [4.929, 1.329, 5.919], [2.616, 2.391, 13.008], [7.647, 3.998, 10.405], [3.17, 9.336, 10.926], [9.841, 3.925, 6.792], [8.759, 4.462, 11.494], [6.321, 1.18, 11.119], [0.215, 1.412, 11.27], [1.359, 10.039, 5.312], [8.41, 9.022, 7.259], [3.289, 8.158, 5.492], [5.456, 6.79, 6.288], [9.565, 8.784, 14.068], [3.045, 9.826, 7.505], [9.927, 9.384, 6.83], [4.43, 6.379, 9.975], [8.284, 3.799, 7.254], [2.556, 2.215, 10.369], [1.899, 8.556, 10.276], [10.483, 0.13, 5.957], [0.757, 8.05, 11.337], [7.74, 1.018, 5.839], [6.879, 6.454, 6.983], [4.402, 2.863, 5.999], [0.426, 1.409, 6.827], [2.662, 0.066, 11.929], [3.821, 6.833, 6.271], [3.861, 0.31, 5.228], [9.978, 3.956, 13.738], [0.652, 2.219, 15.38], [8.003, 7.577, 6.654], [0.567, 2.962, 7.218], [3.082, 6.84, 7.749], [0.952, 2.554, 10.373], [7.867, 2.301, 6.826], [8.279, 9.181, 8.851], [9.19, 0.723, 5.086], [6.716, 6.516, 8.602], [3.444, 5.372, 5.645], [4.472, 10.071, 8.278], [1.948, 3.514, 6.644], [7.05, 0.514, 12.383], [3.943, 10.201, 9.809], [2.856, 9.693, 5.874], [10.084, 9.154, 11.393], [6.488, 5.095, 10.721], [3.407, 5.779, 8.898], [6.532, 7.926, 10.591], [7.518, 0.51, 13.908], [8.104, 3.951, 8.846], [0.556, 2.949, 8.836], [3.469, 4.04, 6.594], [0.802, 3.897, 11.314], [7.447, 10.14, 6.621], [4.326, 8.769, 14.549], [5.835, 4.906, 14.227], [4.008, 8.306, 11.832], [1.422, 5.366, 11.125], [0.301, 6.542, 11.034], [3.98, 4.497, 8.099], [5.157, 0.792, 7.452], [2.104, 5.349, 9.683], [7.098, 2.516, 10.703], [3.22, 1.62, 11.719], [7.414, 4.981, 6.558], [6.7, 9.042, 9.413], [7.856, 7.269, 15.242], [7.624, 9.941, 21.031], [2.227, 2.819, 21.168], [7.646, 4.33, 20.875], [8.095, 4.608, 16.806], [9.87, 5.549, 19.383], [7.631, 9.107, 19.134], [5.919, 3.414, 21.188], [4.427, 7.668, 18.796], [9.69, 0.469, 20.074], [10.128, 8.495, 18.439], [2.362, 9.607, 24.926], [8.088, 3.377, 19.141], [2.359, 2.923, 23.401], [3.42, 2.886, 17.4], [5.859, 8.172, 23.406], [10.305, 7.428, 19.998], [4.11, 6.769, 22.92], [6.121, 8.638, 21.207], [9.361, 9.603, 24.931], [7.609, 9.291, 23.114], [2.359, 1.547, 24.873], [4.063, 5.52, 20.529], [6.779, 6.581, 17.672], [4.112, 0.258, 24.498], [0.34, 2.073, 20.633], [9.187, 10.249, 18.27], [2.36, 6.798, 24.876], [0.61, 9.29, 23.111], [0.613, 6.77, 22.92], [6.795, 0.986, 20.16], [0.61, 4.041, 23.108], [5.86, 2.924, 23.401], [7.611, 0.256, 24.499], [2.358, 4.356, 24.927], [7.608, 6.771, 22.92], [1.727, 7.392, 20.318], [4.109, 1.52, 22.917], [7.61, 5.507, 24.5], [0.612, 1.519, 22.915], [9.36, 2.923, 23.4], [9.403, 3.198, 21.331], [5.861, 4.352, 24.93], [7.188, 6.079, 20.293], [4.11, 5.507, 24.502], [7.611, 1.519, 22.916], [9.7, 4.179, 18.059], [0.611, 5.506, 24.499], [9.36, 6.794, 24.874], [3.347, 7.293, 13.389], [4.11, 4.041, 23.113], [4.488, 2.234, 19.001], [9.36, 8.173, 23.405], [7.807, 1.007, 17.517], [4.113, 9.293, 23.109], [9.36, 1.543, 24.869], [0.365, 2.759, 18.799], [2.361, 8.174, 23.404], [6.586, 2.087, 18.576], [0.611, 0.258, 24.497], [5.267, 2.343, 16.469], [6.28, 7.604, 19.416], [10.334, 7.209, 15.764], [5.859, 9.601, 24.935], [9.208, 8.466, 21.299], [9.361, 4.354, 24.928], [1.496, 10.464, 14.867], [3.959, 3.611, 20.474], [1.995, 6.272, 14.955], [3.0, 6.449, 19.16], [5.861, 1.541, 24.868], [7.611, 4.041, 23.111], [5.857, 6.792, 24.876], [6.985, 1.834, 14.748], [0.492, 4.909, 16.441], [4.827, 1.61, 11.566], [1.496, 8.233, 12.81], [1.759, 6.842, 17.412], [5.863, 5.193, 15.818], [4.836, 5.938, 13.557], [4.712, 0.819, 14.545], [1.06, 6.34, 16.185], [9.082, 0.757, 13.94], [0.054, 0.304, 16.886], [2.359, 1.249, 16.922], [5.206, 9.926, 16.672], [5.22, 9.797, 15.22], [5.163, 3.332, 14.122], [1.548, 3.87, 14.193], [2.354, 5.61, 12.434], [9.166, 7.436, 14.62], [5.914, 4.238, 18.07], [0.253, 10.423, 12.96], [9.393, 6.384, 13.445], [6.702, 5.176, 17.142], [5.491, 2.105, 14.99], [2.889, 4.324, 18.634], [1.147, 0.906, 16.029], [2.995, 3.735, 15.608], [6.429, 0.056, 9.949], [6.68, 9.772, 14.595]]}, "structure_after_r2SCAN": {"cell_angstrom": [10.5, 10.5, 30.0], "elements": "Si Si O O O Si O Si Si O O Si O O Si O O O O O O Si O O Si Si Si Si O O O Si O O O O Si O Si O O O O O Si O O O Si O O Si O Si O O Si O O O Si O Si O O O O O Si O Si O Hf O Hf O O O O O O O O O Hf Hf Hf Hf O O O O O O O Hf Hf Hf O O O O O Hf Hf O O O O Hf O Hf O O O Hf O Hf Hf O Hf O O Hf O O O O Hf Hf Hf O Hf O O O O O Hf O Hf O O O O O O O O O O O P O O O O P O Pa O P O Pa O P P O P O O O", "tags": "1101001110111000010010110100001001100010000000110111110001011111001110111111111111212121212221121122212222212222121221221212122121211121211112221111111111111111111111111111", "positions_angstrom": [[8.738, 4.944, 13.019], [6.005, 6.474, 10.034], [6.332, 1.3, 5.065], [7.22, 4.833, 13.554], [5.314, 8.679, 8.272], [4.929, 1.329, 5.919], [2.562, 2.5, 12.991], [7.604, 4.002, 10.387], [3.1, 9.422, 10.888], [9.841, 3.925, 6.792], [8.713, 4.527, 11.446], [6.281, 1.189, 11.111], [0.184, 1.486, 11.291], [1.359, 10.039, 5.312], [8.41, 9.022, 7.259], [3.289, 8.158, 5.492], [5.456, 6.79, 6.288], [9.449, 8.865, 13.906], [3.045, 9.826, 7.505], [9.927, 9.384, 6.83], [4.409, 6.4, 9.97], [8.284, 3.799, 7.254], [2.533, 2.295, 10.374], [1.841, 8.657, 10.198], [10.483, 0.13, 5.957], [0.685, 8.15, 11.237], [7.74, 1.018, 5.839], [6.879, 6.454, 6.983], [4.402, 2.863, 5.999], [0.426, 1.409, 6.827], [2.594, 0.147, 11.905], [3.821, 6.833, 6.271], [3.861, 0.31, 5.228], [9.87, 4.033, 13.708], [0.592, 2.372, 15.276], [8.003, 7.577, 6.654], [0.567, 2.962, 7.218], [3.082, 6.84, 7.749], [0.927, 2.613, 10.382], [7.867, 2.301, 6.826], [8.279, 9.181, 8.851], [9.19, 0.723, 5.086], [6.716, 6.516, 8.602], [3.444, 5.372, 5.645], [4.472, 10.071, 8.278], [1.948, 3.514, 6.644], [6.993, 0.497, 12.368], [3.915, 10.26, 9.788], [2.856, 9.693, 5.874], [10.035, 9.272, 11.319], [6.416, 5.069, 10.683], [3.4, 5.78, 8.897], [6.529, 7.924, 10.592], [7.45, 0.584, 13.899], [8.104, 3.951, 8.846], [0.556, 2.949, 8.836], [3.469, 4.04, 6.594], [0.739, 3.976, 11.291], [7.447, 10.14, 6.621], [4.242, 8.892, 14.467], [5.726, 5.026, 14.11], [3.918, 8.37, 11.779], [1.347, 5.448, 11.071], [0.244, 6.638, 10.925], [3.98, 4.497, 8.099], [5.157, 0.792, 7.452], [2.073, 5.373, 9.656], [7.086, 2.516, 10.711], [3.183, 1.698, 11.735], [7.414, 4.981, 6.558], [6.695, 9.046, 9.418], [7.711, 7.362, 15.052], [7.394, 10.161, 20.97], [1.966, 3.044, 21.092], [7.381, 4.571, 20.841], [7.862, 4.77, 16.698], [9.722, 5.806, 19.235], [7.424, 9.362, 19.034], [5.664, 3.649, 21.107], [4.229, 7.811, 18.701], [9.46, 0.687, 20.048], [9.95, 8.723, 18.406], [2.09, 9.853, 24.85], [7.836, 3.667, 19.076], [2.088, 3.169, 23.324], [3.345, 3.123, 17.33], [5.588, 8.418, 23.33], [10.111, 7.652, 19.965], [3.838, 7.014, 22.844], [5.883, 8.862, 21.087], [9.09, 9.849, 24.855], [7.338, 9.536, 23.037], [2.088, 1.793, 24.797], [3.76, 5.695, 20.501], [6.578, 6.78, 17.548], [3.84, 0.504, 24.422], [0.086, 2.308, 20.601], [9.014, 10.474, 18.246], [2.089, 7.043, 24.8], [0.339, 9.536, 23.034], [0.341, 7.016, 22.843], [6.615, 1.228, 20.078], [0.338, 4.286, 23.032], [5.588, 3.17, 23.325], [7.34, 0.502, 24.423], [2.086, 4.601, 24.851], [7.337, 7.016, 22.844], [1.534, 7.648, 20.246], [3.837, 1.765, 22.841], [7.339, 5.753, 24.423], [0.341, 1.764, 22.839], [9.089, 3.169, 23.324], [9.145, 3.449, 21.249], [5.59, 4.598, 24.854], [6.969, 6.304, 20.181], [3.838, 5.753, 24.425], [7.34, 1.765, 22.84], [9.461, 4.389, 17.994], [0.339, 5.752, 24.422], [9.089, 7.04, 24.797], [3.27, 7.397, 13.356], [3.839, 4.287, 23.036], [4.311, 2.427, 18.926], [9.089, 8.419, 23.328], [7.679, 1.265, 17.448], [3.842, 9.539, 23.033], [9.089, 1.789, 24.793], [0.085, 2.963, 18.741], [2.09, 8.419, 23.327], [6.424, 2.305, 18.502], [0.34, 0.504, 24.42], [5.169, 2.48, 16.355], [6.089, 7.842, 19.308], [10.179, 7.36, 15.656], [5.588, 9.847, 24.859], [8.959, 8.694, 21.218], [9.089, 4.599, 24.852], [1.349, 10.593, 14.85], [3.711, 3.794, 20.422], [1.856, 6.42, 14.867], [2.781, 6.645, 19.106], [5.59, 1.787, 24.792], [7.339, 4.287, 23.034], [5.586, 7.038, 24.8], [6.9, 1.964, 14.626], [0.332, 5.053, 16.302], [4.789, 1.64, 11.554], [1.404, 8.352, 12.721], [1.574, 7.01, 17.314], [5.674, 5.401, 15.674], [4.747, 6.04, 13.376], [4.635, 0.932, 14.449], [0.903, 6.481, 16.093], [9.025, 0.816, 13.927], [-0.05, 0.535, 16.879], [2.272, 1.458, 16.858], [5.014, 10.058, 16.626], [5.102, 9.929, 15.18], [5.073, 3.449, 14.011], [1.445, 4.018, 14.122], [2.235, 5.714, 12.401], [9.045, 7.527, 14.492], [5.631, 4.446, 17.912], [0.185, 10.468, 12.935], [9.335, 6.459, 13.347], [6.481, 5.376, 17.024], [5.408, 2.229, 14.889], [2.69, 4.518, 18.523], [1.045, 1.087, 16.008], [2.882, 3.935, 15.49], [6.405, 0.063, 9.936], [6.595, 9.89, 14.636]]}, "run_times": ["melt and quench of 2 cells with the learned potential PET-MAD, 64 runs (172 atoms): 2,131 to 17,304 s each on 4 vCPUs (AMD EPYC, Intel Xeon).", "r²SCAN relaxation, 128 runs (172 atoms): 285 to 2,963 s each on 16 vCPUs (AMD EPYC, Intel Xeon).", "HSE06 single point, 4 runs (172 atoms): 396 to 627 s each on 16 vCPUs (AMD EPYC)."]}